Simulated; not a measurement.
{"formula": "(NH4)2HPO3·H2O", "space_group": "P2_1/c", "property": "relaxed structure and formation energy", "method": {"name": "r²SCAN+rVV10", "program": "dft", "known_error": "On molecular and organic crystals with hydrogen in our tests, none with a Hubbard U, it put 14 formation energies 0.1 eV per atom below their measured enthalpies, and made volumes 5% too small, on average. Its competing phases and elements may have used any of our builds. Put on one zero, their energies agreed within 0.13 meV per atom in nine of ten, but about one magnetic run in fifty ended in another state."}, "notes": ["A learned potential took the relaxation's first steps, and DFT finished it. No distortion of lower symmetry was looked for, except any that an order of spins or orbitals brings, so the crystal may be unstable against one.", "The hull is built from a list of measured and predicted phases of these elements, in the same method. Most of those were relaxed by a learned potential and then loosely by DFT, which in a few left the potential's cell as it was.", "The formation energy leaves out zero-point energy, which matters with so much hydrogen, and in our tests those of compounds rich in N–H bonds lay 0.06 to 0.19 eV per atom below their measured enthalpies.", "The cohesive energy is relative to free atoms, and not to free molecules.", "A label such as N1 counts that element's sites, in the structure's order.", "Our list of phases has no other structure of this formula, so none was compared.", "In a crystal of molecules, the gap in r²SCAN+rVV10 was typically 35 to 45% narrower than by G₀W₀ in our tests."], "structure": {"cell": {"a": 6.231, "b": 8.081, "c": 12.545, "beta": 99.61}, "sites": [["N", "4e", 0.181, 0.1933, 0.351], ["N", "4e", 0.2244, 0.6836, 0.4035], ["H", "4e", 0.044, 0.1213, 0.3245], ["H", "4e", 0.0671, 0.7212, 0.4082], ["H", "4e", 0.1756, 0.199, 0.8058], ["H", "4e", 0.1898, 0.2187, 0.4329], ["H", "4e", 0.2207, 0.5957, 0.3433], ["H", "4e", 0.2402, 0.56, 0.0512], ["H", "4e", 0.2941, 0.6359, 0.4778], ["H", "4e", 0.3152, 0.0726, 0.0999], ["H", "4e", 0.3127, 0.1197, 0.3413], ["H", "4e", 0.3157, 0.7173, 0.8825], ["H", "4e", 0.3976, 0.5617, 0.6859], ["P", "4e", 0.2869, 0.0661, 0.6301], ["O", "4e", 0.1579, 0.0225, 0.7197], ["O", "4e", 0.207, 0.2276, 0.5734], ["O", "4e", 0.3652, 0.5426, 0.6078], ["O", "4e", 0.4676, 0.5633, 0.8317]], "relaxed_in": "r²SCAN+rVV10", "before_relaxation": {"source": "a calculated one from the Materials Project", "space_group": "P2_1/c", "cell": {"a": 6.375, "b": 8.277, "c": 12.767, "beta": 98.85}, "sites": [["N", "4e", 0.1805, 0.186, 0.3512], ["N", "4e", 0.2199, 0.6883, 0.4], ["H", "4e", 0.0454, 0.1162, 0.3251], ["H", "4e", 0.0652, 0.7284, 0.4023], ["H", "4e", 0.1738, 0.2064, 0.8075], ["H", "4e", 0.1911, 0.2077, 0.4327], ["H", "4e", 0.2165, 0.6, 0.3413], ["H", "4e", 0.2552, 0.5633, 0.0624], ["H", "4e", 0.2795, 0.6417, 0.4746], ["H", "4e", 0.2889, 0.068, 0.093], ["H", "4e", 0.3099, 0.115, 0.3384], ["H", "4e", 0.3161, 0.7172, 0.8791], ["H", "4e", 0.3771, 0.565, 0.6772], ["P", "4e", 0.2928, 0.0665, 0.6357], ["O", "4e", 0.1627, 0.0271, 0.7249], ["O", "4e", 0.2096, 0.2193, 0.5736], ["O", "4e", 0.3241, 0.5486, 0.6012], ["O", "4e", 0.4656, 0.5683, 0.8257]]}}, "values": {"formation_energy_eV_per_atom": -0.96, "energy_above_hull_meV_per_atom": 16, "cohesive_energy_eV_per_atom": 3.75, "band_gap_eV": 6.01, "gap_is_direct": false, "least_direct_gap_eV": 6.02, "density_g_per_cm3": 1.43, "volume_Å3_per_atom": 8.65, "magnetic_order": "none", "dimensions_of_bonding": 0, "is_polar": false, "nearest_neighbours_Å": {"H–O": 0.98, "N–H": 1.03, "H–P": 1.42, "P–O": 1.53}, "neighbours": {"N1 and N2": "4 H at 1.03 to 1.04 Å", "H1, H4 and H10": "1 N at 1.04 Å, facing 1 O at 1.73 to 1.75 Å (N–H···O 171 to 173°)", "H2, H3, H5, H7 and H9": "1 N at 1.03 to 1.04 Å, facing 1 O at 1.78 to 1.81 Å (N–H···O 159 to 176°)", "H6": "1 P at 1.42 Å", "H8 and H11": "1 O at 0.98 Å, facing 1 O at 1.76 to 1.81 Å (O–H···O 171 to 174°)", "P": "1 H at 1.42 Å and 3 O at 1.53 Å", "O1, O2 and O4": "1 P at 1.53 Å", "O3": "2 H at 0.98 Å (105° apart)"}, "lowest_mixture_of_other_formulas": [{"formula": "(NH4)2HPO4", "space_group": "P2_1/c", "share_of_atoms": 0.889, "formation_energy_eV_per_atom": -1.097, "structure_is_from": "the Materials Project"}, {"formula": "H2", "space_group": "I4/mmm", "share_of_atoms": 0.111, "formation_energy_eV_per_atom": -0.004, "structure_is_from": "the Materials Project"}], "energy_above_that_mixture_meV_per_atom": 16}, "notes_on_the_results": {"notes": ["The strongest bonds, judged by their lengths, form separate NH₄, HPO₃ and H₂O groups, and the shortest contact between those is H–O at 1.73 Å. Between atoms other than H it is O–O at 2.74 Å.", "The formation energy is relative to N₂ molecules, H₂ molecules, black P (measured enthalpies usually start from red P or else from white P, which lies higher) and O₂ molecules.", "The relaxed crystal is itself among the listed phases, one from the Materials Project, and the Materials Project or the COD lists a sample in its space group.", "No moments survive from a start with parallel spins.", "The band gap is indirect, from a point near k = (0.35, 0, −0.05) to Γ. The least direct gap lies at Γ. Here k is in the reciprocal axes of the conventional cell."]}, "run_times": {"relaxation_and_ground_state": ["The learned potential PET-MAD, first guess at the structure, which DFT may not use (72 atoms): 55 s on 4 vCPUs (AMD EPYC).", "r²SCAN+rVV10 single point (72 atoms, 16 k-points, spin-polarised): 12 s on 16 vCPUs (AMD EPYC).", "r²SCAN+rVV10 relaxation, 2 runs (72 atoms): 20 s (72 k-points, 2 steps) and 25 s (16 k-points, 10 steps) on 16 vCPUs (AMD EPYC).", "r²SCAN+rVV10 single point with band energies, 2 runs (72 atoms, 16 k-points): 11 s (bands at 21 k-points) and 29 s (bands at 90 k-points) on 16 vCPUs (AMD EPYC).", "Together these used 30 vCPU-minutes."]}}